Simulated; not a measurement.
{"formula": "CuWO4", "space_group": "P-1", "property": "relaxed structure and ground state", "method": {"name": "PBEsol", "program": "VASP 6.6.1", "in_general": "The crystal is relaxed with density functional theory in VASP, a plane-wave PAW code, using PBEsol, a GGA functional, with spin. DFT starts from a learned potential's guess (PET-MAD or PET-OMat) where that lies near the starting structure, and from the starting structure too where the guess goes far. A few collinear magnetic orders are tried wherever a moment survives, and the relaxation keeps the starting symmetry unless such an order lowers it. All this is at 0 K, for perfectly ordered crystals, without zero-point energy, spin–orbit coupling, a Hubbard U or long-range dispersion forces. VASP gives the energies, forces and stresses, and our own optimiser moves the atoms and the cell, with the stress corrected for the finite cutoff."}, "caution": "Some of these results are doubtful; see the notes after them.", "values": {"volume_Å3_per_atom": 11.09, "density_g_per_cm3": 7.77, "formation_energy_eV_per_atom": -1.631, "band_gap_eV": 0.37, "least_direct_gap_eV": 0.65, "magnetic_order": "antiferromagnetic", "net_spin_moment_μB_per_formula_unit": 0.0, "largest_atomic_spin_moment_μB": 0.55}, "structure": {"cell": {"a": 4.696, "b": 4.872, "c": 5.889, "alpha": 87.35, "beta": 82.06, "gamma": 86.88}, "sites": [["Cu", "2i", 0.0052, 0.2509, 0.3438], ["W", "2i", 0.4825, 0.2539, 0.8292], ["O", "2i", 0.2312, 0.9058, 0.381], ["O", "2i", 0.2498, 0.4308, 0.65], ["O", "2i", 0.2821, 0.9464, 0.9131], ["O", "2i", 0.2855, 0.4285, 0.1206]], "relaxed_in": "PBEsol", "starting_structure": "a measured one from the Crystallography Open Database", "before_relaxation": {"space_group": "P-1", "cell": {"a": 4.71, "b": 4.885, "c": 5.845, "alpha": 88.35, "beta": 82.8, "gamma": 87.49}, "sites": [["Cu", "2i", 0.0065, 0.2445, 0.3392], ["W", "2i", 0.4775, 0.2553, 0.8271], ["O", "2i", 0.2365, 0.9015, 0.3802], ["O", "2i", 0.2527, 0.4255, 0.6433], ["O", "2i", 0.2825, 0.9465, 0.909], ["O", "2i", 0.2845, 0.4271, 0.1222]]}}, "measured": ["Measured at an unlisted temperature: a = 4.710 Å, b = 4.885 Å, c = 5.845 Å, α = 88.35°, β = 82.80° and γ = 87.49° (Schofield et al., Acta Crystallographica B, 1997; COD 2101692). The relaxed volume is 0.1% smaller. In the measured cell, the relaxed fractional coordinates put every atom within 0.05 Å of its measured place."], "notes_on_the_results": {"notes": ["Relaxed CuWO₄: space group P-1, 12 atoms in the primitive cell, 11.09 Å³ per atom, 7.77 g/cm³", "Neighbours: Cu has 6 O (4 at 1.91 to 1.98 and 2 at 2.42 to 2.48 Å) [CuO₆ octahedron, uneven bonds, angles 80 to 100°]. W has 6 O at 1.78 to 2.17 Å [WO₆ octahedron, uneven bonds, angles 74 to 103°]. O1 has 1 W at 1.86 Å and 2 Cu at 1.96 and 1.98 Å. O2 has 1 W at 1.78 Å and 2 Cu at 1.91 and 2.48 Å. O3 has 2 W at 1.83 and 2.17 Å (103° apart) and 1 Cu at 2.42 Å. O4 has 1 Cu at 1.94 Å and 2 W at 2.00 and 2.03 Å. The shortest Cu–Cu distance is 2.99 Å, W–W 3.13 Å and Cu–W 3.43 Å.", "Formation energy: −1.631 eV per atom, from fcc Cu (space group Fm-3m), bcc W (space group Im-3m) and O₂ molecules.", "Magnetism: antiferromagnetic, with no net moment. Spins are opposed in all of the Cu–Cu pairs at 2.99 Å and in all at 3.11 Å. The spins form alternating (010) layers, 2.4 Å apart. The moments within atomic spheres, whose radii are about 0.4 of each atom's shortest bond and so grow with it, are Cu ±0.55, O2 ±0.05, O4 ±0.05 μB.", "This is the lowest state found from 11 collinear starts. On the structure relaxed from parallel spins, rougher runs with fewer k-points give the states these energies in meV per Cu, by the share of Cu–Cu pairs that are opposed: none at 2.96 Å, all at 3.10 Å, all at 4.66 Å and none at 4.69 Å, −32; this order (all at 2.96 Å, all at 3.10 Å, all at 4.66 Å and none at 4.69 Å), −32; none at 2.96 Å, all at 3.10 Å, none at 4.66 Å and all at 4.69 Å, −21; all at 2.96 Å, all at 3.10 Å, none at 4.66 Å and all at 4.69 Å, −21; parallel, 0. With each relaxed and with the full k-points, this state lies 35 meV per Cu below parallel spins. The order that is lowest in the list has no final run to set against this one, so the pattern of the opposed spins is in doubt. The list leaves out further states, from −16.6 up. In the list, the state at 0 is a metal.", "Band gap (PBEsol): 0.37 eV, indirect, from a point near k = (−0.09, 0.47, 0.37) to a point near k = (0.22, 0.12, 0.19). The least direct gap is 0.65 eV, at a point near k = (0.17, 0.11, 0.18). Here k is in the reciprocal axes of the conventional cell."], "on_the_method": {"caveats": ["The order that is lowest in the list has no final run to set against this one, so the pattern of the opposed spins is in doubt."]}}, "run_times": {"this_calculation": ["VASP, PBEsol single point, 9 runs (12 atoms): from 98 s (108 k-points, spin-polarised, light settings) to 14 min (360 k-points, spin-polarised) on 16 vCPUs, summing to 34 min.", "VASP, PBEsol single point, 7 runs (24 atoms, spin-polarised, light settings): from 2.3 min to 8.7 min (both of those: 60 k-points) on 32 vCPUs, summing to 27 min.", "The learned potential PET-OMat, finite-difference Hessian to precondition DFT's relaxation, 2 runs (12 atoms): 11 s each on 4 vCPUs (AMD EPYC).", "VASP, PBEsol relaxation, 2 runs (12 atoms, spin-polarised): 5.3 min (72 k-points, 4 steps) and 16 min (160 k-points, 6 steps) on 16 vCPUs (AMD EPYC).", "VASP, PBEsol single point with band energies (12 atoms, 160 k-points, bands at 596 k-points, spin-polarised): 19 min on 16 vCPUs (AMD EPYC).", "Together these used 34 vCPU-hours."]}}